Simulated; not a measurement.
{"formula": "Ba2HgSbP", "space_group": "P2_1/m", "property": "Mössbauer parameters", "of": {"nucleus": "121Sb"}, "method": {"name": "r²SCAN+rVV10", "program": "dft", "known_error": "In our tests its isomer shifts missed 16 measured ones by 0.5 mm/s on average, and its quadrupole couplings missed 83 measured ones of various elements, three of them Sb's, by 10% in the median."}, "notes": ["The parameters are for atoms at rest. Velocities are for the γ ray of 37.13 keV. The coupling is eQVzz, for the ground level's tabulated quadrupole moment Q of −543 mb (Stone, IAEA, INDC(NDS)-0833, 2021).", "The isomer shift is against InSb, from the density at the nucleus by a straight line that is fitted to the measured shifts of 16 sites. In our tests that line put InSb itself at +0.47 mm/s, and not at zero. How well it ranks similar crystals hasn't been tested.", "Spin–orbit coupling is left out, which can move the gradients at and beside Hg and Sb. In our tests it moved some heavy elements' by next to nothing, and Bi's in Bi₂Se₃ by over half."], "caution": "The crystal's structure or ground state is in some doubt; see the notes after the results.", "values": {"sites": {"Sb": {"isomer_shift_mm_per_s": 0.42, "quadrupole_coupling_mm_per_s": 8.31, "Vzz_1e21_V_per_m2": -19.0, "asymmetry": 0.73, "Vzz_axis": "at 87° to its shortest bond (to Hg)"}}}, "structure": {"cell": {"a": 7.942, "b": 4.709, "c": 9.798, "beta": 106.19}, "sites": [["Ba", "2e", 0.1886, 0.25, 0.3957], ["Ba", "2e", 0.2311, 0.25, 0.9714], ["Hg", "2e", 0.5169, 0.25, 0.7357], ["Sb", "2e", 0.6921, 0.25, 0.303], ["P", "2e", 0.8397, 0.25, 0.8256]], "relaxed_in": "r²SCAN+rVV10", "starting_structure": "a calculated one from the Alexandria database"}, "ground_state": {"method": "r²SCAN+rVV10", "program": "dft", "energy_above_hull_meV_per_atom": 12, "magnetic_order": "none"}, "notes_on_the_results": {"notes": ["By Löwdin's projections, Sb's valence shell holds 1.66 s and 4.09 p electrons, of which the p orbital along the axis of Vzz holds 1.46 electrons, and the two across it 1.31 each on average. These counts move charge from anions to cations, so they compare only between sites with like neighbours, and to about 0.03 electron. In our tests an imbalance of under 0.2 electron followed the gradient poorly. In a few test crystals an s electron was worth about −19 mm/s of shift, and a p electron +1.", "The remaining notes are on the crystal's structure and ground state.", "In r²SCAN+rVV10, a gap as narrow as this crystal's is often half the real one, or less."]}, "run_times": {"this_property": ["r²SCAN+rVV10 single point with electric field gradients (10 atoms, 120 k-points): 7 s on 16 vCPUs (AMD EPYC).", "r²SCAN+rVV10 single point (10 atoms, 120 k-points): 14 s on 16 vCPUs (Intel Xeon).", "Together these used 5.6 vCPU-minutes."]}}